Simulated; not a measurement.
{"title": "Selective deposition: a molecule's loss from a full layer of EtOH [ethanol] on a disordered RuO₂ layer on Ru(0001), with 3.8 OH per nm² (a model of ruthenium's native oxide), by H₂O [water]", "notation": "A star marks what is bound to the surface. Where an atom or a bond is called the face's, it may be the layer's.", "scope": "Only a few sorts of loss were searched, and “the by-product” is whatever leaves the layer. The co-reactant has to react within the layer. Any that splits elsewhere on the metal and diffuses in is left out. No other isomer of what leaves was searched.", "series": [{"series": "Selective deposition: a molecule's loss from a layer of EtOH [ethanol] on each surface, by H₂O [water]", "what_changes": "the surface"}, {"series": "Selective deposition: a molecule's loss from a layer of each inhibitor on a disordered RuO₂ layer on Ru(0001), with 3.8 OH per nm² (a model of ruthenium's native oxide), by H₂O [water]", "what_changes": "the inhibitor"}, {"series": "Selective deposition: a molecule's loss from a layer of EtOH [ethanol] on a disordered RuO₂ layer on Ru(0001), with 3.8 OH per nm² (a model of ruthenium's native oxide), by each co-reactant", "what_changes": "the co-reactant"}], "method": {"slab": "The slab has 3 atomic layers of the metal, of which the lowest is held at the bulk's places, under 16 formula units of RuO₂ that a learned potential cooled from 1400 K. r²SCAN+rVV10 chose the places of three split water molecules, and then relaxed shaken forms and the potential's annealed ones, until 60 further shakes gained under 0.02 eV. It carries a layer of C₂H₅O from EtOH, held by O–Ru bonds, in place of some of the face's OH (EtOH + OH* → C₂H₅O* + H₂O), with 6 in the cell, or 3.8 per nm². Learned potentials proposed that packing, and it's full by our own criterion. For each sort of loss up to three molecules were tried, from the half that the potential finds better held (or the nearest pairs, for a disulfide), and the easiest is given. A weaker one may go sooner, and the last ones later. For this record DFT relaxed all but the 25 held atoms of the slab's 168 (Ru₉₁C₁₂H₃₀O₃₅), in a periodic cell of 13.49 by 13.49 Å at 120° (1.57 nm²) that is 27.5 Å high.", "dft": "Plane-wave PAW DFT, with a cutoff of 540 eV (around which the plane waves fade out), the single k-point (0.25, 0.25), Gaussian smearing of 0.2 eV and a dipole correction. Each gas is one molecule in a box, at the same cutoff. Structures were converged on r²SCAN+rVV10's own forces, to 0.03 eV/Å unless a doubt says otherwise, by our optimiser, in which a learned potential only chooses the next point. Each energy is then a single point with a search for lower electronic states, magnetic ones included. The values in optB88-vdW, rev-vdW-DF2 and RPBE are such single points on r²SCAN+rVV10's structures, and not those methods' own minima or saddles. RPBE has no dispersion term, so can put a state that dispersion binds, as it does a large adsorbed molecule, far too high.", "search_for_poses": "The bound state is the lowest unreacted one that the searches for reactions met, so only places near the reacting sites were tried.", "search_for_reactions": "The sorts of reaction were chosen by rule, from the molecule's groups and the face's sites. Each was searched with the potential PET-MAD (PET-MAD-S 1.6, learned from r²SCAN without spin), with D3(BJ) added, from many docked starts at a few sites of each kind, by climbing from half-made bonds and by driving them. DFT followed the likeliest paths of the likeliest sorts, going by their tops and by how firmly their products are held. A product is its own path's, and a lower one may lie at another site. A saddle has a negative curvature in DFT, and was followed down on both sides. No barrier was searched for between the gas, the bound state and a path's own start. A lower path, or another reaction altogether, may exist.", "states": "All of these are r²SCAN+rVV10's, unless a key names another method. An atom's number is its place in the cell, and a bonded neighbour is any atom within about 1.3 times the sum of the covalent radii, which at a saddle can be a mere contact. Energies count from the surface before the step, with any arriving gas far away. An imaginary wavenumber is from DFT's curvature along a direction that the optimiser's model gave, so its size is a lower limit. Atoms' moments are Hirshfeld's. Where a molecule has no bound empty level, its LUMO is a state of its box. A d band's centre is taken from 10 eV below the Fermi level to 5 eV above. The dipole is the whole cell's, and is positive where its positive end is on top. Lists of vibrations hold the other atoms still, and so can give a smaller imaginary one. Positions are those of the molecule and the atoms that hold it, with the vacuum along +z."}, "known_errors": ["This method's transition states missed our check against measurements: r²SCAN+rVV10 put 18 of 19, mostly of small molecules on silicon and metals, lower against the gas than experiments do, and was off by 0.38 eV on average (76% of their mean size, or 3.7 decades in a rate at 250 °C), and rev-vdW-DF2 by 0.30 eV (59%). A second check judged r²SCAN+rVV10's mean errors by pass marks that we fixed beforehand. Its measurements are mostly of small molecules, and its desorptions mostly of weakly bound ones, near 200 K. The 55 free-energy barriers to desorption from metals were 22% off, mostly too high, which passes, but is no better than guessing one value for all (rev-vdW-DF2 was 30% off, mostly too low, and misses). Without Au and Ag r²SCAN+rVV10's error is 32%, which would miss. The 31 on bare oxides and graphite were 18% off, which passes (rev-vdW-DF2 was 29% off, and misses). The 20 prefactors of desorption were 1.5 decades off, mostly too high, which only just passes, but is no better than guessing one value for all. The 16 free-energy barriers to a first reaction on metals were 26% off, mostly too low, which misses (rev-vdW-DF2 was 26% off, mostly too low, and misses). The 14 free-energy barriers to a layer's decomposition on metals were 51% off, mostly too high, which misses, and is no better than guessing one value for all (rev-vdW-DF2 was 50% off, and misses). The worst was four times too high, in a perfect layer that left its fragments no free site, and 3 more layers gave no value. The 10 chances that a precursor reacts at a collision were 4.2 decades off, too high in 8, which misses, and is no better than guessing one value for all (rev-vdW-DF2 was 4.0 decades off, too high in 8, and misses). About half of those references are our estimates from the dose that saturates a face, whereas the calculation is for its best site. The 12 chances that H₂ or CH₄ reacts at a collision with a metal were 1.6 decades off, too high in 12, which passes (rev-vdW-DF2 was 1.0 decades off, too high in 10, and passes). The 43 full layers' densities were 27% off, which misses. On metals the outcome was right for 42 of 43 molecules that react on heating, and 18 of 27 that leave whole, which misses. Another 5 of its slowest cases hadn't ended. No rate was checked for a precursor of Mo, Ru or Hf, on a native oxide, or for any precursor on a layer.", "Outside the rates, energies are electronic ones, extrapolated to no smearing, with no zero-point, thermal or entropy terms and no spin–orbit coupling. They hold for this slab and coverage, and the slab's size wasn't varied for this case.", "The layer is one small, perfect patch, and its neighbours' rearranging adds noise to every energy. A molecule beside a gap, a step or an earlier loss may go much sooner. One that has made further bonds to the face or to its neighbours, which this layer leaves out, may go much later.", "These are calculated steps on ideal slabs, and no forecast of whether or where a film grows, even where the methods agree. A rule that we built on such steps called 22 of 50 published cases of selective deposition rightly (44%), where always saying “no selectivity” gets 25."], "binding": {"value": {"quantity": "adsorption energy, which is negative where it binds. With its sign turned it's the barrier to desorption, if none lies in the way of adsorption", "eV": {"r²SCAN+rVV10": -0.77, "optB88-vdW": -0.6, "rev-vdW-DF2": -0.57, "RPBE": 0.22}, "agreement": "The slab's 3 methods with dispersion agree on the sign, and span 0.20 eV, or 26% of r²SCAN+rVV10's value. RPBE, without dispersion, has the opposite sign to r²SCAN+rVV10."}, "held_by": "1 bond between its O and the face's Ru and 1 hydrogen bond between its H and the face's O", "shortest_distances_Å": {"its O to the face's Ru": 2.21, "its H to the face's O": 1.56}, "its_most_stretched_bond": "O–H, by 5%", "states": {"the surface alone": {"bonded_neighbours_Å": {"Ru79": "O105 1.89, O103 1.92, O85 2.00, O118 2.03, Ru62 2.65, Ru57 2.65, Ru63 3.09", "O163": "C162 1.43, Ru110 2.04, Ru104 2.09"}, "bader_charges_e": {"Ru79": 1.23, "O163": -1.05}, "moments_muB": {"cell": 0.48, "Ru79": 0.03, "O163": 0.01}, "work_function_eV": 4.56, "d_band_centres_from_the_fermi_level_eV": {"Ru79": -1.7}, "cell's_moment_by_method_muB": {"r²SCAN+rVV10": 0.5, "rev-vdW-DF2": 0.0, "optB88-vdW": 0.0, "RPBE": 0.0}, "dipole_e_Å": 0.61}, "the free molecule": {"bonded_neighbours_Å": {"O169": "H170 0.96, H171 0.96", "H170": "O169 0.96"}, "bader_charges_e": {"O169": -1.13, "H170": 0.57}, "homo_lumo_gap_eV": {"r²SCAN+rVV10": 7.22}}, "the bound molecule": {"bonded_neighbours_Å": {"Ru79": "O103 1.93, O105 1.93, O85 2.02, O118 2.02, O169 2.21, Ru57 2.65, Ru62 2.72, Ru63 3.11", "O163": "C162 1.44, Ru110 2.08, Ru104 2.12", "O169": "H171 0.97, H170 1.00, Ru79 2.21", "H170": "O169 1.00"}, "bader_charges_e": {"Ru79": 1.31, "O163": -1.09, "O169": -1.15, "H170": 0.64, "sum over the atoms from the gas": 0.09}, "moments_muB": {"cell": 0.22, "Ru79": 0.02, "O163": 0.0, "O169": 0.0, "H170": 0.0}, "work_function_eV": 4.49, "dipole_e_Å": 0.67}}, "vibrations": {"method": "r²SCAN+rVV10, harmonic, with imaginary wavenumbers written as negative", "moving_atoms": "H2O2", "zero_point_energy_less_the_reactants_eV": 0.12, "wavenumbers_per_cm": [3683, 2937, 1627, 1038, 751, 741, 546, 518, 455, 304, 249, 155]}, "positions_Å": "Ru79 3.98 3.34 12.42; Ru104 2.52 6.37 13.27; Ru110 0.65 4.46 13.14; C162 1.52 5.21 15.95; O163 2.03 4.84 14.65; O169 3.31 2.67 14.41; H170 2.84 3.51 14.69; H171 2.60 2.05 14.20"}, "notes_on_the_binding": ["In optB88-vdW the atoms' moments differ much from r²SCAN+rVV10's in the surface alone and the bound molecule.", "In rev-vdW-DF2 the atoms' moments differ much from r²SCAN+rVV10's in the surface alone and the bound molecule.", "In RPBE the atoms' moments differ much from r²SCAN+rVV10's in the surface alone and the bound molecule."], "reactions": [{"sort": "the group's replacement by the co-reactant", "equation": "C₂H₅O* + H₂O → EtOH + OH*", "reacting_bonds": {"where_the_path's_search_began": "at a Ru atom bonded to six O, for the third molecule that was tried", "bonds_to_form": ["H170–O147"], "bonds_to_break": ["O169–H170"], "pairs_that_the_search_drew_together": ["O169–Ru116"], "bonds_free_to_break_or_stay": ["O147–Ru89", "O147–Ru116"]}, "outcome": "One saddle was found on the path.", "doubts": ["Some of these results are doubtful; see the notes after them."], "values": [{"quantity": "barrier, from the bound molecule to the highest saddle", "eV": {"r²SCAN+rVV10": 0.94, "optB88-vdW": 0.75, "rev-vdW-DF2": 0.8, "RPBE": 0.24}, "agreement": "The slab's 3 methods with dispersion span 0.19 eV, or 20% of r²SCAN+rVV10's value."}, {"quantity": "energy of the highest saddle, from the reactants apart", "eV": {"r²SCAN+rVV10": 0.18, "optB88-vdW": 0.15, "rev-vdW-DF2": 0.24, "RPBE": 0.45}, "agreement": "The slab's 3 methods with dispersion agree on the sign, and span 0.09 eV, or 50% of r²SCAN+rVV10's value. RPBE, without dispersion, has the same sign as r²SCAN+rVV10."}, {"quantity": "reaction energy with all the products on the surface, from the reactants apart", "eV": {"r²SCAN+rVV10": -1.02, "optB88-vdW": -1.01, "rev-vdW-DF2": -0.92, "RPBE": -0.71}, "agreement": "The slab's 3 methods with dispersion agree on the sign, and span 0.10 eV, or 10% of r²SCAN+rVV10's value. RPBE, without dispersion, has the same sign as r²SCAN+rVV10."}, {"quantity": "reaction energy with the by-product in the gas, from the reactants apart", "eV": {"r²SCAN+rVV10": 0.32, "optB88-vdW": 0.37, "rev-vdW-DF2": 0.35, "RPBE": -0.53}, "agreement": "The slab's 3 methods with dispersion agree on the sign, and span 0.05 eV, or 16% of r²SCAN+rVV10's value. RPBE, without dispersion, has the opposite sign to r²SCAN+rVV10."}, {"quantity": "desorption energy of the by-product, which includes the surface's relaxation afterwards, with no barrier searched for", "eV": {"r²SCAN+rVV10": 1.34, "optB88-vdW": 1.38, "rev-vdW-DF2": 1.27, "RPBE": 0.18}, "agreement": "The slab's 3 methods with dispersion agree on the sign, and span 0.11 eV, or 8% of r²SCAN+rVV10's value. RPBE, without dispersion, has the same sign as r²SCAN+rVV10."}], "notes": ["In optB88-vdW the atoms' moments differ much from r²SCAN+rVV10's in the surface before the step, the saddle, the path's end, the adsorbed complex and the surface after the step.", "In rev-vdW-DF2 the atoms' moments differ much from r²SCAN+rVV10's in the surface before the step, the saddle, the path's end, the adsorbed complex and the surface after the step.", "In RPBE the atoms' moments differ much from r²SCAN+rVV10's in the surface before the step, the saddle, the path's end, the adsorbed complex and the surface after the step."], "states": [{"state": "the path's start", "is": "a minimum", "energy_eV": -0.36, "lengths_Å": {"H170–O147": 3.18, "O169–H170": 0.96, "O169–Ru116": 3.76, "O147–Ru89": 2.18, "O147–Ru116": 2.07}}, {"state": "the saddle", "is": "a saddle", "energy_eV": 0.18, "lengths_Å": {"H170–O147": 1.82, "O169–H170": 0.98, "O169–Ru116": 2.92, "O147–Ru89": 2.06, "O147–Ru116": 2.65}, "angles_deg": {"O169–H170–O147": 155, "Ru89–O147–H170": 145, "Ru116–O147–H170": 73}, "imaginary_wavenumber_per_cm": 107, "bonded_neighbours_Å": {"Ru89": "O106 1.84, O109 1.88, O111 2.00, O115 2.00, O139 2.04, O147 2.06", "Ru116": "O108 1.87, O109 1.90, O77 1.93, O111 1.98, O123 2.02", "O147": "C146 1.43, Ru89 2.06", "O169": "H171 0.96, H170 0.98", "H170": "O169 0.98"}, "bader_charges_e": {"Ru89": 1.96, "Ru116": 1.84, "O147": -1.07, "O169": -1.18, "H170": 0.61}, "moments_muB": {"cell": -1.28, "Ru89": -1.08, "Ru116": 0.8, "O147": -0.02, "O169": 0.0, "H170": 0.0}, "work_function_eV": 4.72, "dipole_e_Å": 0.47}, {"state": "the path's end", "is": "a minimum", "energy_eV": -1.02, "lengths_Å": {"H170–O147": 1.03, "O169–H170": 1.47, "O169–Ru116": 2.0, "O147–Ru89": 2.15, "O147–Ru116": 3.4}, "bonded_neighbours_Å": {"Ru89": "O106 1.80, O109 1.87, O115 1.99, O139 2.00, O111 2.10, O147 2.15", "Ru116": "O108 1.88, O109 1.90, O111 1.97, O169 2.00, O123 2.01, O77 2.03", "O147": "H170 1.03, C146 1.45, Ru89 2.15", "O169": "H171 0.96, Ru116 2.00", "H170": "O147 1.03"}, "bader_charges_e": {"Ru89": 1.93, "Ru116": 1.96, "O147": -1.13, "O169": -1.1, "H170": 0.65}, "moments_muB": {"cell": 1.25, "Ru89": -0.7, "Ru116": 1.05, "O147": 0.0, "O169": 0.03, "H170": 0.0}, "work_function_eV": 4.48, "dipole_e_Å": 0.67}, {"state": "the surface after the step", "is": "a minimum", "lengths_Å": {"O169–Ru116": 1.91}, "bonded_neighbours_Å": {"Ru89": "O106 1.79, O109 1.82, O115 1.88, O139 2.04, O111 2.06", "Ru116": "O108 1.88, O169 1.91, O111 1.94, O109 1.98, O123 2.02, O77 2.07", "O169": "H171 0.97, Ru116 1.91"}, "bader_charges_e": {"Ru89": 1.9, "Ru116": 1.97, "O169": -0.99}, "moments_muB": {"cell": 0.66, "Ru89": -0.56, "Ru116": 1.23, "O169": 0.14}, "work_function_eV": 4.81, "cell's_moment_by_method_muB": {"r²SCAN+rVV10": 0.7, "rev-vdW-DF2": 0.5, "optB88-vdW": 0.5, "RPBE": 0.4}, "dipole_e_Å": 0.39}, {"state": "the leaving gas", "is": "a molecule of C₂H₆O", "lengths_Å": {"H170–O147": 0.96}, "bonded_neighbours_Å": {"O147": "H170 0.96, C146 1.43", "H170": "O147 0.96"}, "bader_charges_e": {"O147": -1.11, "H170": 0.56}, "homo_lumo_gap_eV": {"r²SCAN+rVV10": 6.35}}], "vibrations_at_its_top": {"method": "r²SCAN+rVV10, harmonic, with imaginary wavenumbers written as negative", "moving_atoms": "C2H7O3", "zero_point_energy_less_the_reactants_eV": 0.07, "wavenumbers_per_cm": [3841, 3523, 3119, 3093, 3045, 3020, 2970, 1652, 1497, 1480, 1470, 1384, 1373, 1313, 1165, 1096, 1027, 884, 794, 626, 610, 515, 480, 446, 420, 284, 276, 260, 222, 216, 175, 137, 95, 84, 76, -93]}, "positions_Å": {"the saddle": "O77 12.17 1.29 12.12; Ru89 8.98 2.73 13.92; O106 8.17 4.35 14.28; O108 13.38 3.00 14.03; O109 10.07 1.22 13.69; O111 10.70 3.54 13.29; O115 8.02 2.70 12.17; Ru116 11.80 2.00 13.88; O123 12.73 0.28 14.35; O139 7.27 1.71 14.32; C145 8.98 4.29 17.29; C146 10.13 4.07 16.32; O147 10.03 2.79 15.68; H148 8.94 3.50 18.03; H149 8.03 4.34 16.75; H150 9.12 5.25 17.81; H151 10.17 4.87 15.58; H152 11.07 4.10 16.87; O169 12.41 1.91 16.73; H170 11.46 2.13 16.59; H171 12.86 2.76 16.69", "the surface after the step": "O77 11.93 1.18 12.17; Ru89 8.88 2.76 13.79; O106 8.25 4.27 14.53; O108 13.51 2.96 13.89; O109 10.01 1.45 14.34; O111 10.74 3.52 13.36; O115 7.99 2.62 12.14; Ru116 11.85 2.09 14.04; O123 12.80 0.35 14.44; O139 7.20 1.70 14.26; O169 11.77 2.60 15.88; H171 12.47 3.24 16.05"}, "notes_on_the_results": {"doubts": ["The path's start lies 0.41 eV above the adsorbed complex. No path up to it was converged, so a higher saddle may lie there.", "The single point of the path's end has a force of 0.18 eV/Å, where the run that made its structure had 0.02."]}}], "rates": {"about": "Rates are by transition-state theory, from each named method's energies on r²SCAN+rVV10's structures, with a value for each temperature. The spread is the range of the methods' logarithms. rev-vdW-DF2 and optB88-vdW are close kin, so their agreement shows little. Gases are ideal, with their translation, rigid rotation, symmetry number and spin. Calculated vibrations are r²SCAN+rVV10's harmonic ones, of the whole molecule and of the surface's light atoms that it engages. A small imaginary one counts as real, and any under 50 cm⁻¹ is raised to that. Every site is taken to cover 0.2 nm², to match the calculated one, to ignore its neighbours and to trap each molecule that strikes it while it's empty. Desorption follows from that by detailed balance. “At once” marks a constant over kT/h, about 10¹³ s⁻¹, where this theory fails and no spread is given. A reaction's rate is how fast an unreacted site is converted for good, if that were its only reaction. A layer's group that leaves as a molecule counts as lost only once it's in the gas. The rate includes the wait for a molecule, so it can't exceed the collisions, and methods that all reach that limit may still differ on the barrier. Tunnelling, other conformers and a weakly bound molecule's free gliding are left out, so the spread isn't the whole error. These are single steps on an ideal face, and not rates of growth.", "celsius": [150, 250, 350, 450], "gas_pressure_Pa": 10, "log10_collisions_with_a_site_per_second": [4.8, 4.7, 4.7, 4.7], "the_whole_molecule": {"vibrations": "calculated", "entropy_of_adsorption_J_per_mol_K_at_250_C_and_1_bar": -158, "desorption": {"log10_prefactor_per_second_at_250_C": 16.8, "arrhenius_activation_energy_eV_at_250_C": {"r²SCAN+rVV10": 0.67, "rev-vdW-DF2": 0.47, "optB88-vdW": 0.5}, "log10_rate_constant_per_second": {"r²SCAN+rVV10": [8.8, 10.3, 11.3, 12.1], "rev-vdW-DF2": [11.2, 12.3, 13.0, "at once"], "optB88-vdW": [10.8, 11.9, 12.7, "at once"], "spread": [2.4, 2.0, 1.7, null]}}, "log10_share_of_sites_taken_if_it_did_not_react": {"r²SCAN+rVV10": [-4.0, -5.6, -6.6, -7.4], "rev-vdW-DF2": [-6.4, -7.5, -8.3, -8.8], "optB88-vdW": [-6.0, -7.2, -8.0, -8.6], "spread": [2.4, 1.9, 1.7, 1.4]}}, "reactions": [{"equation": "C₂H₅O* + H₂O → EtOH + OH*", "vibrations": "calculated", "over_its_transition_state_from_the_bound_molecule": {"log10_prefactor_per_second_at_250_C": 14.0, "arrhenius_activation_energy_eV_at_250_C": {"r²SCAN+rVV10": 0.95, "rev-vdW-DF2": 0.81, "optB88-vdW": 0.76}, "log10_rate_constant_per_second": {"r²SCAN+rVV10": [2.7, 4.8, 6.3, 7.4], "rev-vdW-DF2": [4.4, 6.2, 7.5, 8.4], "optB88-vdW": [5.0, 6.7, 7.9, 8.8], "spread": [2.3, 1.9, 1.6, 1.4]}}, "log10_reverse_rate_constant_per_second": {"r²SCAN+rVV10": [-0.3, 2.5, 4.4, 5.7], "rev-vdW-DF2": [0.2, 2.9, 4.7, 6.0], "optB88-vdW": [0.2, 2.9, 4.7, 6.0], "spread": [0.5, 0.4, 0.3, 0.3]}, "desorption_of_its_by_product": {"log10_prefactor_per_second_at_250_C": 18.3, "arrhenius_activation_energy_eV_at_250_C": {"r²SCAN+rVV10": 1.26, "rev-vdW-DF2": 1.18, "optB88-vdW": 1.3}, "log10_rate_constant_per_second": {"r²SCAN+rVV10": [3.3, 6.2, 8.2, 9.5], "rev-vdW-DF2": [4.3, 7.0, 8.8, 10.1], "optB88-vdW": [2.9, 5.9, 7.9, 9.3], "spread": [1.4, 1.1, 0.9, 0.8]}}, "log10_chance_that_a_colliding_molecule_reacts_before_it_leaves": {"r²SCAN+rVV10": [-6.1, -5.5, -5.0, -4.7], "rev-vdW-DF2": [-6.8, -6.1, -5.5, -5.1], "optB88-vdW": [-5.8, -5.2, -4.8, -4.5], "spread": [1.0, 0.9, 0.7, 0.6]}, "log10_rate_per_site_per_second": {"r²SCAN+rVV10": [-1.3, -0.8, -0.3, 0.0], "rev-vdW-DF2": [-2.1, -1.3, -0.8, -0.4], "optB88-vdW": [-1.0, -0.5, -0.1, 0.2], "spread": [1.1, 0.8, 0.7, 0.6]}}]}, "notes_on_the_results": {"doubts": ["This is one patch of 1.6 nm², whose sites differ from each other and from other patches', and it has many forms of much the same energy. Its thickness and oxygen content were set, and not calculated. In r²SCAN+rVV10 some of its Ru have weak moments, which weren't checked against a measurement."]}, "run_times": ["r²SCAN+rVV10 relaxation, with the learned potential PET-MAD choosing the steps, 5 runs (162 to 171 atoms): 1,946 to 3,121 s each on 16 vCPUs (AMD EPYC, Intel Xeon).", "r²SCAN+rVV10 single point, with a search for lower electronic states, 9 runs (162 to 171 atoms): 795 to 1,865 s each on 16 vCPUs (AMD EPYC, Intel Xeon).", "r²SCAN+rVV10 relaxation of a molecule in the DFT code, with the learned potential PET-MAD choosing the steps, 2 runs (3 to 9 atoms): 14 to 32 s each on 8 vCPUs (AMD EPYC, Intel Xeon).", "r²SCAN+rVV10 single point of a molecule in the DFT code, with a search for lower electronic states, 2 runs (3 to 9 atoms): 15 to 18 s each on 8 vCPUs (AMD EPYC).", "search for the step's paths with the learned potential PET-MAD and D3(BJ) (171 atoms): 5,400 s on 32 vCPUs (AMD EPYC 9755).", "a run of the DFT code that needed more memory, 2 runs (171 atoms): 2,084 to 5,261 s each on 16 vCPUs (Intel Xeon).", "r²SCAN+rVV10 search for saddles and their ends in the DFT code, with the learned potential PET-MAD choosing the steps (171 atoms): 3,555 s on 32 vCPUs (AMD EPYC).", "r²SCAN+rVV10 relaxation, with the learned potential PET-MAD choosing the steps (171 atoms): 888 s on 32 vCPUs (AMD EPYC).", "anneals by molecular dynamics, and relaxations with a learned potential, and not DFT (162 atoms): 46 s on one shared H100.", "rev-vdW-DF2 single point of a molecule in the DFT code, with a search for lower electronic states, 2 runs (3 to 9 atoms): 9 to 22 s each on 8 vCPUs (AMD EPYC, Intel Xeon).", "optB88-vdW single point of a molecule in the DFT code, with a search for lower electronic states, 2 runs (3 to 9 atoms): 16 to 20 s each on 8 vCPUs (AMD EPYC, Intel Xeon).", "RPBE single point of a molecule in the DFT code, with a search for lower electronic states, 2 runs (3 to 9 atoms): 6 to 11 s each on 8 vCPUs (AMD EPYC, Intel Xeon).", "rev-vdW-DF2 single point, with a search for lower electronic states (168 atoms): 547 s on 16 vCPUs (Intel Xeon).", "optB88-vdW single point, with a search for lower electronic states (168 atoms): 599 s on 16 vCPUs (Intel Xeon).", "RPBE single point, with a search for lower electronic states (168 atoms): 549 s on 16 vCPUs (AMD EPYC).", "rev-vdW-DF2 single points on 4 structures in the DFT code, with a search for lower electronic states (171 atoms): 1,808 s on 16 vCPUs (AMD EPYC).", "optB88-vdW single points on 4 structures in the DFT code, with a search for lower electronic states (171 atoms): 2,112 s on 16 vCPUs (AMD EPYC).", "RPBE single points on 4 structures in the DFT code, with a search for lower electronic states (171 atoms): 2,539 s on 16 vCPUs (Intel Xeon).", "r²SCAN+rVV10 force constants by finite differences in the DFT code, 7 runs (162 to 171 atoms): 1,841 to 8,055 s each on 16 vCPUs (AMD EPYC, Intel Xeon).", "r²SCAN+rVV10 force constants by finite differences in the DFT code, 2 runs (3 to 9 atoms): 57 to 202 s each on 8 vCPUs (AMD EPYC)."]}